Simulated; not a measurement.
{"formula": "SrMoO4", "space_group": "P2_1/c", "property": "point defect", "of": {"defect": "Li on Sr's site"}, "method": {"name": "r²SCAN supercell at one k-point, searched from several starting structures in PBEsol, corrected for its size, and set against HSE06's band edges", "program": "VASP 6.6.1, with our DFT code for the band edges and the permittivity, and pydefect 0.10.1 for the correction", "known_error": "Twenty-four acceptors' levels were 0.26 eV from measured ones on average, and mostly too deep; formation energies were 0.5 eV off for Schottky and Frenkel pairs, nearly all in halides, and a like calculation of neutral oxygen vacancies was 0.8 eV off."}, "notes": ["Charges from +3 to −1 were calculated, in a supercell of 72 atoms whose images lie 10.3 Å apart. There, at one mean-value k-point, away from Γ, VASP relaxed 17 defect structures with PBEsol, and then, with r²SCAN, the best at each charge that the defect held. A relaxation stops, often at its first step in the second functional, once it is predicted to gain under 4 meV more in the first or 8 meV in the second, and that gain is counted. One that runs out of steps may have up to 50 meV left. The size correction (after Kumagai and Oba) uses a static permittivity of 7.6 to 11.5 by axis.", "This Li has no valence electron left to give once the defect's charge is −1, so at +1 the further holes are on the host's atoms. Only the nearest neighbours are listed, so longer bonds may be left out.", "The remaining notes are on the crystal's structure and ground state.", "In a wide-gap oxide of Ti, V, Nb, Ta, Mo or W, the gap in r²SCAN is typically 0 to 15% below the measured edge of absorption, by our tests."], "caution": "Some of these results are doubtful; see the notes after them.", "values": {"stable_charges": null, "transition_levels": null, "formation_energy_with_fermi_level_at_valence_band_top_eV": null, "formation_energy_with_fermi_level_in_mid_gap_eV": null}, "structure": {"cell": {"a": 7.088, "b": 7.521, "c": 8.726, "beta": 126.66}, "sites": [["Sr", "4e", 0.1727, 0.1522, 0.2731], ["Mo", "4e", 0.3152, 0.6653, 0.1965], ["O", "4e", 0.1239, 0.6498, 0.6116], ["O", "4e", 0.1845, 0.0025, 0.7486], ["O", "4e", 0.3373, 0.6043, 0.0128], ["O", "4e", 0.392, 0.2188, 0.113]], "relaxed_in": "r²SCAN", "starting_structure": "a guess, made by putting other elements into another crystal's structure, and relaxing or resizing it with learned potentials"}, "ground_state": {"method": "r²SCAN", "program": "our DFT code", "energy_above_hull_meV_per_atom": 53, "magnetic_order": "none"}, "notes_on_the_results": {"notes": ["The band edges are HSE06's, by our DFT code, 5.7 eV apart. Aligned by the mean electrostatic potential, HSE06's valence-band top lies 0.71 eV below r²SCAN's, and its conduction-band bottom 0.40 eV above r²SCAN's, whose gap is 4.64 eV with the supercell's settings. Unless it is said below, a deep level stays put while those edges move, so its depth changes by that edge's shift.", "The defect's levels aren't settled, since at a charge of +3 the whole cell rearranged. Started from the same rearrangement, the perfect supercell gains nothing that matters in PBEsol, so the rearrangement is the defect's own, and reaches too far for this cell.", "The study goes on without counting those runs of the defect, so none of the numbers below is settled. As the Fermi level rises through the gap, the defect's charge goes from +2 to +1, then −1. (+2/+1) lies 0.94 eV above the valence-band top and 4.80 eV below the conduction-band bottom. (+1/−1) lies 1.58 eV above the valence-band top and 4.16 eV below the conduction-band bottom. It takes more than one electron at once, but there the charge 0 lies 0.05 eV higher with its hole self-trapped (and its self-interaction taken out), so near that a negative U isn't shown. A missing state could only deepen the acceptor level.", "At a charge of −1, it has 3 O at 1.90 to 1.96 Å, where Sr had 8 O at 2.56 to 2.82 Å (of which 5 O are now 3.04 to 3.91 Å away), and lies 1.2 Å off the site. At a charge of +1, it has 5 O at 1.98 to 2.77 Å, where Sr had 8 O at 2.56 to 2.82 Å (of which 3 O are now 2.77 to 3.33 Å away), and lies 0.8 Å off the site, and 3 O atoms have moved 0.9 to 1.1 Å off their sites, and two O have formed a bond of 1.50 Å. At a charge of +2, with one unpaired electron and 78% of the atoms' spin on two O, it has 5 O at 1.97 to 2.65 Å, where Sr had 8 O at 2.56 to 2.82 Å (of which 3 O are now 2.98 to 3.20 Å away), and lies 0.7 Å off the site, and 5 O atoms have moved 0.9 to 1.1 Å off their sites, and two O have formed a bond of 1.37 Å.", "Formation energy, not settled: 1.14 eV with the Fermi level in mid-gap (−0.09 eV at the valence-band top and −1.73 eV at the conduction-band bottom), under the conditions of growth that favour the defect most, with chemical potentials, counted from the elements at 0 K, of −3.44 eV for Li and −6.94 eV for Sr, in equilibrium with O₂ gas at 1000 K and 1 bar, solid MoO₃ from the Materials Project and solid Li₂MoO₄ from the Materials Project. Where the energy is below zero, the defect would form until it had moved the Fermi level.", "At a charge of 0 the defect can capture an electron from the conduction-band bottom, which frees 4.21 eV. Its luminescence isn't settled, since its levels aren't, so these numbers are only for information. The atoms then move, by 12.4 amu^½ Å in mass-weighted distance, and give 1.99 eV to phonons, so the emission peaks at 2.22 eV. Of that relaxation, 0.42 eV is the correction for the cell's size, mostly for the ions' polarisation beyond it. The motion and its forces are only those within the cell. By the forces that set off that motion, the phonons' mean energy is 48 meV, and so the Huang–Rhys factor is 42. That makes the band 0.73 eV wide at half its height in the cold, and 0.85 eV at 300 K. The two states' parabolas cross 0.62 eV up, which is the classical barrier to capture without light. Any error in HSE06's gap passes into these energies. This capture is at the level (0/−1), 1.54 eV above the valence-band top and 4.21 eV below the conduction-band bottom. That isn't among the levels above, since the state at a charge of 0 misses being stable by 0.05 eV where it comes nearest. In that state the hole traps itself. 69% of its orbital is on one O, with 18% in all on two more O nearby. The first O's bond to Mo, of 1.75 Å, lengthens by 0.20 Å, and its bond to Sr, of 2.88 Å, lengthens by 0.60 Å. The O moves 0.49 Å relative to those neighbours.", "At a charge of +3 at least one starting structure didn't settle, or rearranged the whole cell, and is left out.", "These further numbers aren't settled. A state at a charge of +3 isn't counted, since the whole cell rearranged. If it is counted, then by r²SCAN's own states, at +3, +2, +1, 0 and −1, without the trapped one, (+3/+2) lies 0.77 eV above the valence-band top.", "The remaining notes are on the crystal's structure and ground state.", "The crystal lies 53 meV per atom above another structure of this formula, one from the Materials Project in space group I4_1/a."]}, "run_times": {"this_property": ["Our DFT code, r²SCAN single point (24 atoms, 30 k-points): 12 s on 4 vCPUs (AMD EPYC).", "Our DFT code, HSE06 single point with band energies (24 atoms, 20 k-points, bands at 5 k-points): 2.6 min on 16 vCPUs (AMD EPYC).", "Our DFT code, r²SCAN single point with band energies (24 atoms, 48 k-points, bands at 4 k-points): 15 s on 4 vCPUs (AMD EPYC).", "Our DFT code, r²SCAN DFPT Γ-point phonons, permittivity and Born charges with their ground state (24 atoms, 30 k-points, further k-points of its own for the field's response): 71 s on 16 vCPUs (AMD EPYC).", "pydefect, finite-size charge corrections, 36 runs: 2 to 4 s each on 4 vCPUs, summing to 97 s.", "Its runs, timed or not, include those on the perfect crystal, and any on an element, but not those behind its hull of competing phases."]}}